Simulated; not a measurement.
{"formula": "Hf4W2C3P3", "space_group": "C2/c", "property": "relaxed structure and formation energy", "method": {"name": "r²SCAN", "program": "dft", "known_error": "On compounds other than oxides and halides in our tests, it missed measured formation enthalpies by 0.06 eV per atom and volumes by 1.6% on average. Its competing phases and elements may have used any of our builds. Put on one zero, their energies agreed within 0.13 meV per atom in nine of ten, but about one magnetic run in fifty ended in another state."}, "notes": ["A learned potential took the relaxation's first steps, and DFT finished it. No distortion of lower symmetry was looked for, except any that an order of spins or orbitals brings, so the crystal may be unstable against one.", "The values with spin–orbit coupling rest on a further run, with no atom moved. All the others leave it out.", "The hull is built from a list of measured and predicted phases of these elements, in the same method. Most of those were relaxed by a learned potential and then loosely by DFT, which in a few left the potential's cell as it was.", "In our tests the cohesive energies of 22 transition metals missed by 0.4 eV per atom on average, and a compound carries its elements' errors in proportion.", "The states at the Fermi level are averaged over about 0.1 eV.", "A label such as Hf1 counts that element's sites, in the structure's order.", "Our list of phases has no other structure of this formula, so none was compared."], "structure": {"cell": {"a": 9.977, "b": 5.779, "c": 12.189, "beta": 105.69}, "sites": [["Hf", "8f", 0.1189, 0.0805, 0.1063], ["Hf", "8f", 0.2135, 0.0846, 0.3937], ["W", "8f", 0.0578, 0.4138, 0.9116], ["C", "4c", 0.25, 0.25, 0], ["C", "8f", 0.0834, 0.2492, 0.5], ["P", "4e", 0, 0.8876, 0.25], ["P", "8f", 0.1535, 0.4298, 0.2507]], "relaxed_in": "r²SCAN", "before_relaxation": {"source": "a calculated one from the Open Quantum Materials Database", "space_group": "C2/c", "cell": {"a": 9.962, "b": 5.766, "c": 12.292, "beta": 105.56}, "sites": [["Hf", "8f", 0.1187, 0.0808, 0.1062], ["Hf", "8f", 0.2132, 0.085, 0.3939], ["W", "8f", 0.0577, 0.4136, 0.9112], ["C", "4c", 0.25, 0.25, 0], ["C", "8f", 0.0834, 0.2497, 0.5001], ["P", "4e", 0, 0.8875, 0.25], ["P", "8f", 0.1533, 0.4304, 0.2505]]}}, "values": {"formation_energy_eV_per_atom": -0.901, "energy_above_hull_meV_per_atom": 57, "cohesive_energy_eV_per_atom": 7.1, "band_gap_eV": 0.0, "states_at_fermi_level_per_eV_per_atom": 0.25, "unenhanced_sommerfeld_coefficient_mJ_per_K2_per_mol_of_atoms": 0.59, "density_g_per_cm3": 11.88, "volume_Å3_per_atom": 14.1, "magnetic_order": "none", "formation_energy_with_spin_orbit_eV_per_atom": -0.892, "band_gap_with_spin_orbit_eV": 0.0, "states_at_fermi_level_with_spin_orbit_per_eV_per_atom": 0.26, "dimensions_of_bonding": 3, "is_polar": false, "nearest_neighbours_Å": {"W–C": 2.15, "Hf–C": 2.27, "W–P": 2.57}, "neighbours": {"Hf1 and Hf2": "3 C at 2.27 to 2.30 Å, 3 P at 2.61 to 2.64 Å, 4 W at 2.98 to 3.39 Å and 6 Hf at 3.14 to 3.37 Å [HfC₃P₃ octahedron, angles 83 to 94°]", "W": "3 C (1 at 2.15 and 2 at 2.21 Å), 3 P (1 at 2.57, 1 at 2.58 and 1 at 2.63 Å), 1 W at 2.88 Å and 8 Hf at 2.98 to 3.39 Å [WC₃P₃ octahedron, angles 72 to 100°]", "C1": "2 W at 2.15 Å and 4 Hf (2 at 2.29 and 2 at 2.30 Å)", "C2": "2 W at 2.21 Å and 4 Hf (1 at 2.27, 1 at 2.28 and 2 at 2.30 Å)", "P1 and P2": "2 W at 2.57 to 2.63 Å and 4 Hf at 2.61 to 2.64 Å"}, "lowest_mixture_of_other_formulas": [{"formula": "HfP", "space_group": "P6_3/mmc", "share_of_atoms": 0.444, "formation_energy_eV_per_atom": -1.437, "structure_is_from": "the Materials Project"}, {"formula": "WC", "space_group": "P-6m2", "share_of_atoms": 0.333, "formation_energy_eV_per_atom": -0.177, "structure_is_from": "the Materials Project"}, {"formula": "Hf4C3P", "space_group": "P6_3/mmc", "share_of_atoms": 0.222, "formation_energy_eV_per_atom": -1.174, "structure_is_from": "OQMD"}], "energy_above_that_mixture_meV_per_atom": 57}, "notes_on_the_results": {"notes": ["Through its 3 C and 3 P, each Hf shares a face with 1 Hf, edges with 5 Hf and 4 W, and corners with 5 Hf (Hf–C/P–Hf 129 to 180°) and 4 W. Through its 3 C and 3 P, W shares a face with 1 W, edges with 8 Hf and 1 W, and corners with 8 Hf and 1 W (W–C–W 180°).", "The formation energy is relative to hcp Hf, bcc W, graphite and black P (measured enthalpies usually start from red P or else from white P, which lies higher).", "No lower state came from starting with parallel or opposed spins."]}, "run_times": {"relaxation_and_ground_state": ["The learned potential PET-MAD, first guess at the structure, which DFT may not use (24 atoms): 8 s on 4 vCPUs (AMD EPYC).", "r²SCAN single point, 12 runs: from 10 s (24 atoms, 96 k-points, light settings) to 84 s (48 atoms, 48 k-points, spin-polarised, light settings) on 16 vCPUs, summing to 5.9 min.", "r²SCAN relaxation (24 atoms, 144 k-points, 6 steps): 32 s on 16 vCPUs (Intel Xeon).", "r²SCAN single point with band energies (24 atoms, 144 k-points, bands at 219 k-points): 43 s on 16 vCPUs (Intel Xeon).", "r²SCAN single point with density of states (24 atoms, 64 k-points, 512-point k-mesh for the density of states): 19 s on 16 vCPUs (Intel Xeon).", "r²SCAN+SOC single point with density of states (24 atoms, 64 k-points, 512-point k-mesh for the density of states): 1.9 min on 16 vCPUs (Intel Xeon).", "Together these used 2.5 vCPU-hours."]}}